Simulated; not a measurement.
{"formula": "C5H12ClNO2", "space_group": "P2_1", "property": "band gap", "method": {"name": "HSE06, without phonons or spin–orbit coupling, but for the values that name the coupling", "program": "dft", "known_error": "In our tests on crystals of molecules or rare-gas atoms, HSE06's gap was 2 to 4.6 eV narrower than our G₀W₀'s and 3.8 narrower than one measured band gap, though 0.3 above one edge of absorption."}, "notes": ["Coordinates of k are in the reciprocal axes of the conventional cell."], "structure": {"cell": {"a": 5.396, "b": 7.031, "c": 9.708, "beta": 92.97}, "sites": [["C", "2a", 0.0794, 0, 0.3307], ["C", "2a", 0.0912, 0.7466, 0.083], ["C", "2a", 0.2912, 0.8636, 0.3109], ["C", "2a", 0.3291, 0.8158, 0.1586], ["C", "2a", 0.4425, 0.9828, 0.084], ["H", "2a", -0.0167, 0.1176, 0.8719], ["H", "2a", 0.0152, 0.7586, 0.6971], ["H", "2a", 0.0534, 0.3556, 0.9171], ["H", "2a", 0.0649, 0.6327, 0.3663], ["H", "2a", 0.1269, 0.7166, -0.0244], ["H", "2a", 0.2469, 0.7218, 0.4942], ["H", "2a", 0.3088, 0.0973, 0.0654], ["H", "2a", 0.3742, 0.5871, 0.3742], ["H", "2a", 0.4628, 0.9245, 0.356], ["H", "2a", 0.5033, 0.9346, -0.0158], ["H", "2a", 0.3991, 0.5415, 0.8558], ["H", "2a", 0.4657, 0.7004, 0.1626], ["O", "2a", 0.1318, 0.1739, 0.2908], ["O", "2a", 0.1169, 0.451, 0.624], ["N", "2a", 0.2394, 0.6885, 0.3905], ["Cl", "2a", 0.2803, 0.9441, 0.6648]], "relaxed_in": "r²SCAN+rVV10", "starting_structure": "a measured one from the Crystallography Open Database"}, "values": {"band_gap_eV": 6.65, "gap_type": "direct", "valence_top_at": "zone-boundary point k = (0.5, 0, 0)", "conduction_bottom_at": "zone-boundary point k = (0.5, 0, 0)", "least_direct_gap_eV": 6.65, "band_gap_with_spin_orbit_eV": 6.64}, "ground_state": {"method": "r²SCAN+rVV10", "program": "dft", "energy_above_hull_meV_per_atom": 97, "band_gap_eV": 5.48, "magnetic_order": "none"}, "notes_on_the_results": {"notes": ["The gap with spin–orbit coupling is HSE06's, less the 0.01 eV that the coupling takes from the gap in r²SCAN on this structure.", "The remaining notes are on the crystal's structure and ground state.", "Its volume ends 8% smaller and its cell's c ends 7% shorter than in the measured structure from which it began. The calculation leaves out thermal and zero-point expansion."]}, "run_times": {"this_property": ["HSE06 single point with band energies (42 atoms, 18 k-points, bands at 7 k-points): 43 s on 16 vCPUs (Intel Xeon).", "r²SCAN single point (42 atoms, 30 k-points): 12 s on 4 vCPUs (Intel Xeon).", "r²SCAN single point (42 atoms, 112 k-points): 16 s on 16 vCPUs (Intel Xeon).", "r²SCAN single point with band energies, 2 runs (42 atoms, 30 k-points): 7 s (bands at 35 k-points) and 25 s (bands at 71 k-points) on 16 vCPUs.", "r²SCAN+SOC single point with band energies (42 atoms, 30 k-points, with a search for the band edges over many further k-points): 98 s on 16 vCPUs (Intel Xeon).", "Together these used 51 vCPU-minutes.", "Of these, the runs added for a study of the band edges with spin–orbit coupling (methods run: r²SCAN, r²SCAN+SOC) used 40 vCPU-minutes.", "A calculation may also rest on runs that weren't added for it."]}}